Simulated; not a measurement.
{"formula": "Cs2NiMnBr6", "space_group": "R-3m", "property": "relaxed structure and formation energy", "method": {"name": "r²SCAN+U+rVV10 (U = 2.4 eV on Ni and 1.7 eV on Mn)", "program": "dft", "known_error": "On oxides and halides with a U in our tests, it missed measured formation enthalpies by 0.03 eV per atom and volumes by 2% on average. Its competing phases and elements may have used any of our builds. Put on one zero, their energies agreed within 0.13 meV per atom in nine of ten, but about one magnetic run in fifty ended in another state."}, "notes": ["A learned potential took the relaxation's first steps, and DFT finished it. No distortion of lower symmetry was looked for, except any that an order of spins or orbitals brings, so the crystal may be unstable against one.", "The hull is built from a list of measured and predicted phases of these elements, in the same method. Most of those were relaxed by a learned potential and then loosely by DFT, which in a few left the potential's cell as it was.", "The energies of the metals with a U, and of O₂, F₂ and Cl₂, each have a shift that is fitted to measured formation enthalpies.", "A label such as Cs1 counts that element's sites, in the structure's order.", "The formation energy is relative to bcc Cs, Ni's fitted energy, Mn's fitted energy and solid Br₂.", "Our list of phases has no other structure of this formula, so none was compared.", "In our tests on five chlorides and bromides, the gap in r²SCAN with a U was up to 1.5 eV too narrow.", "r²SCAN+U+rVV10 can choose the wrong magnetic order, or give one to a crystal that really has none."], "structure": {"cell": {"a": 7.5, "c": 37.135}, "sites": [["Cs", "6c", 0, 0, 0.1249], ["Cs", "6c", 0, 0, 0.2913], ["Ni", "3a", 0, 0, 0], ["Ni", "3b", 0, 0, 0.5], ["Mn", "6c", 0, 0, 0.4136], ["Br", "18h", 0.1598, 0.8402, 0.4589], ["Br", "18h", 0.1623, 0.8377, 0.0402]], "relaxed_in": "r²SCAN+U+rVV10 (U = 2.4 eV on Ni and 1.7 eV on Mn)", "before_relaxation": {"source": "a calculated one from the Alexandria database", "space_group": "R-3m", "cell": {"a": 7.624, "c": 37.466}, "sites": [["Cs", "6c", 0, 0, 0.1241], ["Cs", "6c", 0, 0, 0.2921], ["Ni", "3a", 0, 0, 0], ["Ni", "3b", 0, 0, 0.5], ["Mn", "6c", 0, 0, 0.4125], ["Br", "18h", 0.1552, 0.8448, 0.4584], ["Br", "18h", 0.1633, 0.8367, 0.0404]]}}, "values": {"formation_energy_eV_per_atom": -1.437, "energy_above_hull_meV_per_atom": 19, "band_gap_eV": 2.02, "gap_is_direct": false, "least_direct_gap_eV": 2.04, "density_g_per_cm3": 4.73, "volume_Å3_per_atom": 30.15, "magnetic_order": "ferrimagnetic", "kind_of_order_is_decided_in_this_method": true, "net_moment_μB_per_formula_unit": 3.0, "dimensions_of_bonding": 3, "is_polar": false, "nearest_neighbours_Å": {"Ni–Br": 2.58, "Mn–Br": 2.67, "Cs–Br": 3.75}, "neighbours": {"Cs1 and Cs2": "12 Br at 3.75 to 3.83 Å", "Ni1 and Ni2": "6 Br at 2.58 Å [NiBr₆ octahedron]", "Mn": "6 Br at 2.67 Å [MnBr₆ octahedron, angles 85 to 92°]", "Br1 and Br2": "1 Ni at 2.58 Å, 1 Mn at 2.67 Å (Ni–Br–Mn 75 to 179°) and 4 Cs at 3.75 to 3.83 Å"}, "shortest_distances_of_other_pairs_Å": {"Ni–Mn": 3.21}, "lowest_mixture_of_other_formulas": [{"formula": "CsMnBr3", "space_group": "P6_3/mmc", "share_of_atoms": 0.5, "formation_energy_eV_per_atom": -1.643, "structure_is_from": "the Materials Project"}, {"formula": "CsNiBr3", "space_group": "P6_3/mmc", "share_of_atoms": 0.5, "formation_energy_eV_per_atom": -1.27, "structure_is_from": "the Materials Project"}], "energy_above_that_mixture_meV_per_atom": 19}, "notes_on_the_results": {"notes": ["Through its 6 Br, Ni1 shares corners with 6 Mn. Through its 6 Br, Ni2 shares faces with 2 Mn. Through its 6 Br, Mn shares a face with 1 Ni, and corners with 3 Ni. That count leaves out Cs.", "Occupations of the d shells' natural orbitals, out of 1 for each spin, with U = 1.7 eV on Mn and 2.4 eV on Ni: Ni1, majority 1.00 × 5 and minority 1.00 × 3, 0.20 × 2; Ni2, majority 1.00 × 5 and minority 1.00 × 3, 0.20 × 2; Mn, majority 1.00 × 3, 0.99 × 2 and minority 0.11 × 2, 0.03 × 3.", "The band gap is indirect, from the zone-boundary point k = (0.5, 0, 0.5) to the zone-boundary point k = (0, 0.5, 1). At their nearest, the two edges' k-points lie 0.25 Å⁻¹ apart. Both edges of the gap belong to the majority spin. The least direct gap within one spin lies at the zone-boundary point k = (0.5, 0, 0.5). Here k is in the reciprocal axes of the conventional cell."]}, "run_times": {"relaxation_and_ground_state": ["The learned potential PET-OMat, first guess at the structure, which DFT may not use (20 atoms): 14 s on 4 vCPUs (AMD EPYC).", "r²SCAN+U+rVV10 single point, 6 runs (20 atoms, 25 k-points, spin-polarised): from 30 s to 52 s (both of those: light settings) on 4 vCPUs (Intel Xeon), summing to 3.9 min.", "r²SCAN+U+rVV10 single point, 11 runs (spin-polarised): from 7 s (40 atoms, 16 k-points, light settings) to 32 s (40 atoms, 18 k-points, light settings) on 16 vCPUs, summing to 2.5 min.", "r²SCAN+U+rVV10 relaxation, 3 runs (spin-polarised): from 19 s (20 atoms, 25 k-points, 5 steps) to 38 s (40 atoms, 16 k-points, 4 steps) on 16 vCPUs (Intel Xeon), summing to 76 s.", "r²SCAN+U+rVV10 single point with band energies, 2 runs (20 atoms, 64 k-points, spin-polarised): 13 s (bands at 22 k-points) and 27 s (bands at 27 k-points) on 16 vCPUs.", "Together these used 88 vCPU-minutes."]}}